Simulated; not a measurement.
{"formula": "NbCuGe2", "space_group": "P4/nmm", "property": "electric field gradients and quadrupole couplings", "method": {"name": "r²SCAN", "program": "dft", "known_error": "In our tests on 74 crystals, 83 quadrupole couplings of various elements lay typically 10% from the measured ones, and within 25% four times in five, though small ones can be far off."}, "notes": ["The gradients are for atoms at rest. Vzz is the tensor's principal value of largest size. A coupling is the size of eQVzz/h, for the isotope's tabulated quadrupole moment Q (Stone, IAEA, INDC(NDS)-0833, 2021). A site's number counts its element's sites in the structure's order."], "caution": "Some of these results are doubtful; see the notes after them.", "values": {"sites": {"Nb": {"Vzz_1e21_V_per_m2": -2.96, "asymmetry": 0.0, "isotope": "93Nb", "quadrupole_coupling_size_MHz": 22.9, "highest_NQR_line_MHz": 3.82}, "Cu": {"Vzz_1e21_V_per_m2": 2.12, "asymmetry": 0.0, "Vzz_axis": "along c", "isotope": "63Cu", "quadrupole_coupling_size_MHz": 11.3, "highest_NQR_line_MHz": 5.63}, "Ge1": {"Vzz_1e21_V_per_m2": -10.7, "asymmetry": 0.0, "isotope": "73Ge", "quadrupole_coupling_size_MHz": 50.9, "highest_NQR_line_MHz": 8.48}, "Ge2": {"Vzz_1e21_V_per_m2": 9.73, "asymmetry": 0.0, "isotope": "73Ge", "quadrupole_coupling_size_MHz": 46.1, "highest_NQR_line_MHz": 7.69}}}, "structure": {"origin_choice": 2, "cell": {"a": 3.676, "c": 8.969}, "sites": [["Nb", "2c", 0.25, 0.25, 0.2722], ["Cu", "2a", 0.75, 0.25, 0], ["Ge", "2b", 0.75, 0.25, 0.5], ["Ge", "2c", 0.25, 0.25, 0.8176]], "relaxed_in": "r²SCAN", "starting_structure": "a calculated one, made by putting other elements into a structure from the Materials Project or the Crystallography Open Database and relaxing it with the learned potential PET-OMat"}, "ground_state": {"method": "r²SCAN", "program": "dft", "energy_above_hull_meV_per_atom": 0, "magnetic_order": "none"}, "notes_on_the_results": {"notes": ["By Löwdin's projections, Cu's d orbitals hold 9.71 electrons, and dxy + dx²−y² − (dxz + dyz)/2 − dz² is +0.03, with z along the axis of Vzz. These counts move charge from anions to cations, so they compare only between sites with like neighbours, and to about 0.03 electron. A positive imbalance makes Vzz more positive, but uneven p orbitals, which aren't counted, often outweigh it.", "At Nb, Ge1 and Ge2, a coarser mesh of k-points may change the gradient by up to a quarter, or by 0.04 × 10²¹ V/m² where it is small."]}, "run_times": {"this_property": ["r²SCAN single point with electric field gradients (8 atoms, 3,388 k-points): 17 s on 16 vCPUs (AMD EPYC).", "r²SCAN single point with electric field gradients (8 atoms, 1,440 k-points): 27 s on 4 vCPUs (AMD EPYC).", "r²SCAN single point (8 atoms, 726 k-points): 20 s on 4 vCPUs (AMD EPYC).", "Together these used 7.7 vCPU-minutes."]}}